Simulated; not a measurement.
{"formula": "Sr3P2O2S6", "space_group": "P-3m1", "property": "Bader charges", "method": {"name": "r²SCAN, with Bader's analysis of the density", "program": "our DFT code", "known_error": "In our tests on over 100 crystals, our DFT code's and VASP's mean charges of an element differed by 0.01 e in the median, and by about 0.3 e at most, in perchlorates, where our DFT code's match a calculation with all the electrons."}, "notes": ["A Bader charge is not an oxidation state: in a salt it's usually smaller, and in an alloy it also counts how the atoms share the space.", "Our own script averages the atoms' charges, and gives any maximum of the density on a bond between two like atoms of a non-metal or metalloid to those atoms.", "The remaining notes are on the crystal's structure and ground state.", "The gap in r²SCAN is typically 20 to 30% too narrow, by our tests."], "values": {"mean_charges_e": {"Sr": 1.62, "P": 2.39, "O": -1.56, "S": -1.09}, "mean_basin_volumes_Å3": {"Sr": 19.5, "P": 7.5, "O": 19.8, "S": 30.2}}, "structure": {"cell": {"a": 6.761, "c": 7.428}, "sites": [["Sr", "1a", 0, 0, 0], ["Sr", "2d", "1/3", "2/3", 0.3471], ["P", "2d", "1/3", "2/3", 0.8215], ["O", "2d", "1/3", "2/3", 0.0251], ["S", "6i", 0.1741, 0.8259, 0.7077]], "relaxed_in": "r²SCAN", "starting_structure": "a calculated one, made by putting other elements into a structure from the Materials Project or the Crystallography Open Database and relaxing it with the learned potential PET-OMat"}, "ground_state": {"method": "r²SCAN", "program": "our DFT code", "energy_above_hull_meV_per_atom": 53, "magnetic_order": "none"}, "run_times": {"this_property": ["Our DFT code, r²SCAN single point with Bader charges (13 atoms, 144 k-points): 22 s on 4 vCPUs (AMD EPYC)."]}}